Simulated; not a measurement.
{"formula": "AuSe2O5", "space_group": "C2/c", "property": "relaxed structure and formation energy", "method": {"name": "r²SCAN+rVV10", "program": "dft", "known_error": "On crystals of molecules or chains in our tests, it missed measured formation enthalpies by 0.07 eV per atom and volumes by 3% on average. Its competing phases and elements may have used any of our builds. Put on one zero, their energies agreed within 0.13 meV per atom in nine of ten, but about one magnetic run in fifty ended in another state."}, "notes": ["The values with spin–orbit coupling rest on a further run, with no atom moved and the spins started along c. All the others leave it out.", "The hull is built from a list of measured and predicted phases of these elements, in the same method. Most of those were relaxed by a learned potential and then loosely by DFT, which in a few left the potential's cell as it was.", "In our tests the cohesive energies of 22 transition metals missed by 0.4 eV per atom on average, and a compound carries its elements' errors in proportion.", "A label such as O1 counts that element's sites, in the structure's order.", "The formation energy is relative to fcc Au, trigonal Se and O₂ molecules.", "Our list of phases has no other structure of this formula, so none was compared.", "Its gap is called direct or indirect in the zone of the magnetic cell, which is twice as large as the crystal's primitive cell and folds its bands.", "Without a U, the gap in r²SCAN+rVV10 of a compound with moments on an open d shell can be several times too narrow.", "r²SCAN+rVV10 can choose the wrong magnetic order, or give one to a crystal that really has none."], "values": {"formation_energy_eV_per_atom": -0.563, "energy_above_hull_meV_per_atom": 56, "cohesive_energy_eV_per_atom": 3.5, "band_gap_eV": 0.63, "gap_is_direct": true, "least_direct_gap_eV": 0.63, "density_g_per_cm3": 6.05, "volume_Å3_per_atom": 14.92, "magnetic_order": "antiferromagnetic", "kind_of_order_is_decided_in_this_method": true, "net_moment_μB_per_formula_unit": 0.0, "formation_energy_with_spin_orbit_eV_per_atom": -0.56, "band_gap_with_spin_orbit_eV": 0.6, "dimensions_of_bonding": 1, "is_polar": false, "nearest_neighbours_Å": {"Se–O": 1.68, "Au–O": 2.13}, "neighbours": {"Au": "4 O (2 at 2.13 and 2 at 2.14 Å) [AuO₄ square]", "Se": "3 O (1 at 1.68, 1 at 1.70 and 1 at 1.81 Å) [SeO₃ trigonal pyramid]", "O1": "2 Se at 1.81 Å (131° apart)", "O2": "1 Se at 1.70 Å and 1 Au at 2.13 Å (Se–O–Au 128°)", "O3": "1 Se at 1.68 Å and 1 Au at 2.14 Å (Se–O–Au 127°)"}, "shortest_distances_of_other_pairs_Å": {"Au–Au": 3.54}, "lowest_mixture_of_other_formulas": [{"formula": "Au2(Se2O5)(SeO3)2", "space_group": "C2/c", "share_of_atoms": 0.708, "formation_energy_eV_per_atom": -0.609, "structure_is_from": "the Materials Project"}, {"formula": "SeO2", "space_group": "P4_2/mbc", "share_of_atoms": 0.25, "formation_energy_eV_per_atom": -0.753, "structure_is_from": "the Materials Project"}, {"formula": "Au", "share_of_atoms": 0.042}], "energy_above_that_mixture_meV_per_atom": 56}, "structure": {"cell": {"a": 12.244, "b": 5.807, "c": 7.086, "beta": 108.6}, "sites": [["Au", "4a", 0, 0, 0], ["Se", "8f", 0.1417, 0.4188, 0.326], ["O", "4e", 0, 0.5493, 0.25], ["O", "8f", 0.1324, 0.2423, 0.511], ["O", "8f", 0.1332, 0.2438, 0.1329]], "relaxed_in": "r²SCAN+rVV10", "before_relaxation": {"source": "a guess, made by putting other elements into another crystal's structure, and relaxing or resizing it with learned potentials", "space_group": "C2/c", "cell": {"a": 12.823, "b": 5.331, "c": 7.961, "beta": 110.77}, "sites": [["Au", "4a", 0, 0, 0], ["Se", "8f", 0.1391, 0.4232, 0.3316], ["O", "4e", 0, 0.5648, 0.25], ["O", "8f", 0.1323, 0.2383, 0.5002], ["O", "8f", 0.1339, 0.2274, 0.1636]]}}, "notes_on_the_results": {"notes": ["DFT reaches this structure both by itself and after a learned potential has taken the relaxation's first steps. No distortion of lower symmetry was looked for, except any that an order of spins or orbitals brings, so the crystal may be unstable against one.", "Through its 4 O, Au shares corners with 4 Se. Through its 3 O, Se shares corners with 2 Au and 1 Se (Se–O–Se 131°).", "The strongest bonds, judged by their lengths, form chains, and the shortest contact between those is Se–O at 2.80 Å."]}, "run_times": {"relaxation_and_ground_state": ["The learned potential PET-MAD, first guess at the structure, which DFT may not use (16 atoms): 22 s on 4 vCPUs (AMD EPYC).", "r²SCAN+rVV10 single point, 20 runs: from 6 s (16 atoms, 120 k-points, light settings) to 60 s (64 atoms, 30 k-points, spin-polarised, light settings) on 16 vCPUs (AMD EPYC), summing to 5.6 min.", "r²SCAN+rVV10 single point, 3 runs (16 atoms): from 12 s (96 k-points, light settings) to 18 s (36 k-points, spin-polarised) on 4 vCPUs (AMD EPYC), summing to 43 s.", "r²SCAN+rVV10 relaxation, 14 runs: from 16 s (16 atoms, 36 k-points, spin-polarised, 8 steps) to 1.9 min (16 atoms, 180 k-points, spin-polarised, 16 steps) on 16 vCPUs, summing to 11 min.", "r²SCAN+rVV10 single point with band energies, 4 runs (32 atoms, spin-polarised): from 19 s (32 k-points, bands at 13 k-points) to 63 s (105 k-points, bands at 103 k-points) on 16 vCPUs (AMD EPYC), summing to 2.6 min.", "r²SCAN+rVV10+SOC single point with band energies (32 atoms, 32 k-points, bands at 13 k-points): 4.6 min on 16 vCPUs (AMD EPYC).", "Together these used 6.5 vCPU-hours."]}}